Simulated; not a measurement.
{"formula": "Ca2Ge(PO4)2·2H2O", "space_group": "P-1", "property": "Bader charges", "method": {"name": "r²SCAN, with Bader's analysis of the density", "program": "our DFT code", "known_error": "In our tests on over 100 crystals, our DFT code's and VASP's mean charges of an element differed by 0.01 e in the median, and by about 0.3 e at most, in perchlorates, where our DFT code's match a calculation with all the electrons."}, "notes": ["Sites are numbered by element in the order of the structure's list, and are given only where an element's atoms differ by 0.05 e or more.", "A Bader charge is not an oxidation state: in a salt it's usually smaller, and in an alloy it also counts how the atoms share the space.", "Our own script averages the atoms' charges, and gives any maximum of the density on a bond between two like atoms of a non-metal or metalloid to those atoms.", "The remaining notes are on the crystal's structure and ground state.", "The gap in r²SCAN is typically 20 to 30% too narrow, by our tests."], "structure": {"cell": {"a": 5.585, "b": 5.939, "c": 6.584, "alpha": 91.21, "beta": 101.38, "gamma": 109.17}, "sites": [["Ca", "2i", 0.3404, 0.6098, 0.232], ["Ge", "1a", 0, 0, 0], ["H", "2i", 0.0755, 0.2911, 0.6409], ["H", "2i", 0.1913, 0.9203, 0.4518], ["P", "2i", 0.3513, 0.7418, 0.7679], ["O", "2i", 0.0719, 0.8332, 0.3197], ["O", "2i", 0.1181, 0.676, 0.8779], ["O", "2i", 0.3077, 0.5422, 0.5952], ["O", "2i", 0.3938, 0.9854, 0.6845], ["O", "2i", 0.4085, 0.2643, 0.0673]], "relaxed_in": "r²SCAN", "starting_structure": "a calculated one from the Open Quantum Materials Database"}, "values": {"mean_charges_e": {"Ca": 1.67, "Ge": 1.45, "H": 0.64, "P": 3.85, "O": -1.51}, "charges_of_unlike_sites_e": {"O1": -1.29, "O2": -1.55, "O3": -1.57, "O4": -1.56, "O5": -1.55}, "mean_basin_volumes_Å3": {"Ca": 11.9, "Ge": 14.5, "H": 1.5, "P": 2.8, "O": 15.1}}, "ground_state": {"method": "r²SCAN", "program": "our DFT code", "energy_above_hull_meV_per_atom": 75, "magnetic_order": "none"}, "run_times": {"this_property": ["Our DFT code, r²SCAN single point with Bader charges (19 atoms, 210 k-points): 20 s on 16 vCPUs (Intel Xeon)."]}}